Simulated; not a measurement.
{"material": "amorphous SiO₂/largely crystalline HfO₂ with an oxide layer of 75% Li and 25% Pr", "family": "dipole layers between amorphous silica and largely crystalline hafnia", "design": {"dopant": "Pr", "codopant": "Li", "share": 75}, "added_cations_1e14_per_cm2": {"Li": 5.44, "Pr": 1.81}, "method": "Learned potentials made this structure. NEP89 quenched the two films, and PET-MAD relaxed them, and then, with every mass set to 25 u, melted the middle of the stack at 5000 K, held it at 3200 K for 4.5 ps, cooled it to 1400 K in 9 ps and then to 100 K, and relaxed it. r²SCAN in our DFT code at 500 eV (PAW, Γ point, dipole correction) then relaxed it for up to 12 steps, towards 0.12 eV/Å. Atoms tagged 0 stayed where the potentials put them, and those tagged 2 moved as one body. The undoped stacks' and crystalline oxides' values were calculated beforehand in our DFT code, with the same PAW files. A threshold shift is the vacuum step of a blank, which is the same stack with a layer of HfO₂, less this stack's. The learned potential is poor for open 4f shells, so it melted La in place of Pr, and only the DFT relaxation tells the two apart. There Pr is trivalent, with its 4f electrons held in the core, so their levels are left out of the gap.", "check_against_measurements": {"summary": "This method missed its check against measured shifts twice. At first, against the stack with no layer, only three of La, Al, Y, Mg and Sc had the right sign, where four were asked. The blank was brought in after that, and Ti, Ta, Sr and three lanthanides were tried, the last with Y standing in for them in the melt. Differences between layers were then 0.32 V off (root mean square), where 0.25 was allowed and predicting no change gives 0.44. Against the blank, ten of the 11 shifts were too negative, and two of the three measured as positive weren't reproduced. The most negative shift was about twice the largest reported for it, and for the four new elements with negative measured shifts, differences were no better than predicting none. So the check supports a large change's direction, and not its size. Most measured doses are unknown, and two values are inferred from abstracts. The other elements, and the gap, thickness and energy, are unchecked.", "properties": {"threshold shift": {"bar": "missed, with differences between layers 0.32 V off, where 0.25 was allowed and predicting no change gives 0.44, and two of three measured positive shifts not reproduced", "least_change_taken_as_resolved": "0.75 V"}}}, "limits": "There is no silicon channel, gate metal or fixed charge, and the layer was put at the interface by hand. The potentials have no explicit long-range electrostatics. PET-MAD's energies favour large dipoles more than r²SCAN's do, so it probably exaggerates differences between layers. The slab's free faces can set its gap. The melt's height is fixed by an assumed volume for each oxide, which the added thickness mostly repeats.", "caution": "Some of these results are doubtful; see the notes after them.", "zero_of_the_shifts": "The blank only adds HfO₂ to HfO₂, which should shift nothing, yet its vacuum step lies 0.26 ± 0.05 V from that of the stack with no layer, for an unknown cause. So the zero of these shifts is unsure by about that much, and those from the blank were mostly more negative than the measured ones.", "cells": 128, "threshold_shift_V": {"mean": -0.906, "standard_error": 0.068}, "added_thickness_angstrom": {"mean": 1.416, "standard_error": 0.023}, "slab_gap_r2SCAN_plus_HSE06_opening_eV": {"mean": 4.968, "standard_error": 0.041}, "energy_per_cation_from_crystalline_oxide_eV": {"mean": -0.6, "standard_error": 0.027}, "single_cells_shifts_V": [-1.53, -0.66, -1.68, -2.25, -1.8, -0.28, -0.12, -2.21, -1.28, -0.96, -2.11, -1.44, -0.92, -0.19, -0.08, -1.17, -0.9, -2.08, 0.38, -0.63, -1.79, 0.61, -0.37, -1.46, -0.81, -0.5, -1.47, -0.91, -1.32, 0.46, -1.77, -1.23, -1.74, 0.26, -1.24, -0.13, -0.86, 0.7, -1.13, 0.15, -0.98, -0.43, -1.12, -1.28, -0.72, -1.05, -0.01, -0.27, -0.72, 0.17, 0.22, -0.93, -0.08, -0.29, 0.45, 0.54, -0.73, -0.51, -0.93, -2.96, -0.18, -0.53, 0.01, -0.59, -1.72, -1.34, -1.48, -0.13, -1.93, -0.78, -0.69, -1.07, -1.23, -0.64, -1.58, -2.23, -1.35, -1.08, -1.72, -0.05, -1.37, -1.73, 0.44, -0.52, -0.39, -1.04, -1.28, -0.98, -0.78, -2.3, -1.82, -0.74, -0.57, -0.34, -1.71, -1.0, -0.97, -2.49, -0.97, -0.28, -2.72, -0.56, -1.32, -1.66, -0.06, -0.23, -0.91, -0.66, -0.25, -0.67, -1.6, -0.74, -1.2, -1.4, -0.61, -1.86, -2.67, -0.6, -0.74, -0.66, -0.55, 0.78, -1.28, -0.38, -0.58, -2.49, -0.57, -0.52], "report": "Means over 128 cells, each ± its standard error. Learned potentials melted, quenched and relaxed them, and r²SCAN relaxed their middles further.\nThreshold shift from the blank: −0.91 ± 0.07 V. Single cells scatter by 0.77 V, with quartiles of −1.38, −0.88 and −0.39 V.\nThat is a dipole of −0.33 ± 0.02 D for each added cation, counted positive where the hafnia's side is positive.\nFrom the stack with no layer, the shift would be −0.64 ± 0.08 V. The check against measurements didn't settle which zero is better.\nFormal ionic charges on the same atoms, with no electronic screening, would give −1.11 ± 0.26 V from the blank.\nIn 4 of the cells, HSE06 at fixed atoms moves the shift by −0.05 ± 0.02 V. That isn't included.\nNo measured shift was compared for Li.\nNo measured shift was compared for Pr.\nLi: effective coordination number 3.1, with Li–O bonds of 1.96 Å. Of its oxygens, 61% also bind Si and 56% Hf. Its depths have a standard deviation of 2.7 Å.\nPr: effective coordination number 5.3, with Pr–O bonds of 2.41 Å. Of its oxygens, 53% also bind Si and 61% Hf. Its depths have a standard deviation of 1.8 Å.\nAgainst the stack with no layer, Si–O–Si bridges change by −2.7 ± 0.2 a cell, and oxygens on just one Si by +5.6 ± 0.4. Against the blank, whose HfO₂ itself opens about two bridges, they change by −0.7 ± 0.2 and +1.5 ± 0.3.\nThickness added to the stack with no layer: +1.42 ± 0.02 Å. The melt was held 1.42 Å taller, by an assumed 19.6 Å³ for each added cation with its oxygen, so this thickness mostly repeats an input.\nGap of the whole slab: 4.97 ± 0.04 eV, against 5.09 in the blank. It is r²SCAN's mean of 3.97 eV, plus the 1.00 eV that HSE06 adds in 4 of the cells.\nIn r²SCAN the highest filled state lies 94% on O, with 38% in the two unmelted outer layers. In r²SCAN the lowest empty state lies 49% on O, 39% on Hf, 8% on Si, with 66% in the two unmelted outer layers. A state's shares are as our DFT code divides it among the atoms, and another division would give other shares.\nEnergy to take in a cation from Li₂O (space group 225, relaxed in r²SCAN in VASP) and Pr₂O₃ (space group 206, relaxed in r²SCAN in VASP): −0.60 ± 0.03 eV. It includes what the fast quench leaves in the glass.\nThe learned potential is poor for open 4f shells, so it melted La in place of Pr, and only the DFT relaxation tells the two apart. There Pr is trivalent, with its 4f electrons held in the core, so their levels are left out of the gap.\nr²SCAN's root mean square force on the melted atoms was 0.23 eV/Å before it relaxed them. The largest force left in a cell has a median of 0.10 eV/Å, and is at most 1.03.", "notes_on_the_results": {"known_limit": "Where our DFT code holds a lanthanide's 4f shell in the core, it uses pslibrary's PAW files with an added f projector. That projector was set by agreement with VASP, so a repeat in VASP isn't wholly independent. "}, "run_times": ["melt and quench of 2 cells with the learned potential PET-MAD, 64 runs (158 atoms): 2,025 to 6,160 s each on 4 vCPUs (AMD EPYC, Intel Xeon).", "r²SCAN relaxation in our DFT code, 128 runs (158 atoms): 114 to 981 s each on 16 vCPUs (AMD EPYC, Intel Xeon).", "HSE06 single point in our DFT code, 4 runs (158 atoms): 711 to 928 s each on 16 vCPUs (Intel Xeon)."]}